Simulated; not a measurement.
{"formula": "Si", "space_group": "Fd-3m", "property": "point defect", "of": {"defect": "interstitial W"}, "method": {"name": "DD-RSH-CAM supercell at one k-point, with the atoms relaxed from where r²SCAN left them after a search in PBEsol, and corrected for its size, with r²SCAN's changes of energy in a larger supercell of 128 atoms", "program": "VASP 6.6.1, with our DFT code for the band gap and the permittivities, our DFT code for the step to the valence-band top, our DFT code for the search for higher spins, and pydefect 0.10.1 for the correction", "known_error": "This sort of defect wasn't checked systematically, but donors' levels deeper than 0.1 eV were 0.4 eV from measured ones on average, and anion vacancies' 0.2 eV; those tests had no larger supercell and no relaxation in the hybrid. This method failed a later check on impurities in Si. It missed 2 of 9 measured levels, and we allowed at most a fifth. With each missed one put at a band edge, it was off by 11% of the gap on average, and a guess of mid-gap by 25%. That leaves out 24 more, which it hadn't settled or hadn't been run for. Any check of this hybrid's levels against measurement, here or in the notes, used r²SCAN's step from the supercell's highest filled level to the valence-band top. None was repeated with the hybrid's own step, which is used here. That step is calculated in our DFT code, and is taken to be the same in VASP."}, "notes": ["Where W has a partly filled d or f shell, its levels are less sure, since its starting structures and spins are r²SCAN's, and a hybrid too can misplace such a shell."], "values": {"host_band_gap_eV": 1.08, "stable_charges": [1, 0], "transition_levels": [{"charges": "+1/0", "above_valence_band_eV": 0.4, "below_conduction_band_eV": 0.69}], "capture_of_a_carrier": {"charge_before": 1, "captures": "electron", "zero_phonon_line_eV": 0.69, "relaxation_energy_eV": 0.1, "mean_phonon_energy_meV": null, "huang_rhys_factor": null, "classical_barrier_to_nonradiative_capture_eV": null, "emission_peak_if_radiative_eV": 0.59, "emission_width_at_300_K_eV": 0.18}}, "measured": ["Measured on Si (Fd-3m): defect level above the valence band 0.4 eV (for W, donor, probably interstitial).", "Measured on Si (Fd-3m): defect level above the valence band 0.4 eV (for W, donor, interstitial W, DLTS)."], "structure": {"origin_choice": 2, "cell": {"a": 5.444}, "sites": [["Si", "8a", 0.125, 0.125, 0.125]], "relaxed_in": "r²SCAN", "starting_structure": "a measured one from the Crystallography Open Database"}, "ground_state": {"method": "r²SCAN", "program": "our DFT code", "energy_above_hull_meV_per_atom": 0, "magnetic_order": "none"}, "notes_on_the_results": {"notes": ["Charges from +4 to −2 were calculated, in a supercell of 54 atoms whose images lie 11.5 Å apart. There, at one mean-value k-point, away from Γ, VASP relaxed 19 defect structures with PBEsol, and then, with r²SCAN, the best at each charge that the defect held. A relaxation stops, often at its first step in the second functional, once it is predicted to gain under 4 meV more in the first or 8 meV in the second, and that gain is counted. One that runs out of steps may have up to 50 meV left. The size correction (after Kumagai and Oba) uses a static permittivity of 11.7.", "VASP then relaxed the perfect cell and seven of the defect's structures in DD-RSH-CAM, on the same lattice. The perfect cell's atoms hardly moved. The valence-band top is the perfect cell's highest level, moved by DD-RSH-CAM's own step from its k-point to the true top, and the gap of 1.1 eV is DD-RSH-CAM's by our DFT code. The step from the perfect cell's highest filled level to the valence-band top is 0.21 eV, by two DD-RSH-CAM runs in our DFT code on r²SCAN's structures: the perfect supercell at its one k-point, and the crystal's own cell on a k-mesh. Having only one k-point shifts that level, usually downwards through the exact exchange, and counting the step from it cancels that error. DD-RSH-CAM's share of exact exchange falls from 100% at short range to 8% at long range, which is the inverse of the crystal's electronic permittivity, and is half way between at 0.4 Å.", "With r²SCAN, VASP also relaxed the states that are stable or nearly so in a larger supercell, of 128 atoms whose images lie 15.4 Å apart, and corrected them likewise. That changed their energies by −0.05 eV at +2, +0.02 eV at +1, −0.01 eV at 0 and −0.04 eV at −1. DD-RSH-CAM wasn't run in that cell, and its energies at those charges are given the same changes.", "As the Fermi level rises through the gap, the defect's charge goes from +1 to 0. (+1/0) lies 0.40 eV above the valence-band top and 0.69 eV below the conduction-band bottom. No negative state was found to be stable in the gap (though the crossing (0/−1) lies only 0.19 eV inside the conduction band).", "At a charge of +1, with one unpaired electron and 64% of the atoms' spin on one W, it has 10 Si at 2.40 to 2.79 Å. At a charge of 0, it has 10 Si at 2.40 to 2.78 Å.", "Where a closed shell's last filled and first empty orbitals lay close in energy and were at least partly localised, our DFT code relaxed it in r²SCAN both without spin and as a triplet, in the first supercell. For the charge of 0, where they lay 0.76 eV apart, the triplet lies 0.54 eV higher than the closed shell once the spread carriers have moved with the band edges (0.45 eV higher before). Our DFT code then ran DD-RSH-CAM on both spins, each held at its own structure in r²SCAN. In DD-RSH-CAM the triplet at 0 is 0.48 eV higher than the closed shell. At the closed shell's structure instead, the triplet lies 0.58 eV higher than the closed shell. The spins' order may differ in the larger supercell, where they weren't compared. No state with opposed spins and no net moment was sought.", "The defect's own relaxation in DD-RSH-CAM gained 0.01 eV at +4, 0.01 eV at +3, 0.00 eV at +2, 0.00 eV at +1, 0.00 eV at 0, 0.00 eV at −1 and 0.00 eV at −2.", "At a charge of +1 the defect can capture an electron from the conduction-band bottom, which frees 0.69 eV. The atoms then move, and give 0.10 eV to phonons, so the emission peaks at 0.59 eV. By the forces that set off that motion, the phonons' mean energy is 36 meV, and so the Huang–Rhys factor is 2.7. That makes the band 0.14 eV wide at half its height in the cold, and 0.18 eV at 300 K. The two states' parabolas cross 0.87 eV up, which is the classical barrier to capture without light. Any error in DD-RSH-CAM's gap passes into these energies. The atoms' path between the two charges isn't known, so the phonons' energy, the Huang–Rhys factor and the barrier can't be trusted. This hybrid's light wasn't checked against measurement.", "Each charge's spin was chosen in PBEsol, unless a triplet was run as above, and at a k-point that splits degenerate levels, so a higher one may be the true one. Only the nearest neighbours are listed, so longer bonds may be left out.", "The remaining notes are on the crystal's structure and ground state.", "At its size, the gap in r²SCAN is typically 20 to 40% too narrow, by our tests, and can be under half the real one."]}, "run_times": {"this_property": ["Our DFT code, r²SCAN DFPT permittivity and Born charges with their ground state (2 atoms, 7×7×7 k-mesh, 12×12×12 k-mesh for the density and further k-points of its own for the field's response): 10 s on 4 vCPUs (Intel Xeon).", "Our DFT code, RPA@r²SCAN dielectric matrix at one q-point with its ground state (2 atoms, 2×2×2 k-mesh, 362 empty bands, 150 eV screening cutoff): 2 s on 4 vCPUs (Intel Xeon).", "Our DFT code, DD-RSH-CAM single point (2 atoms, 7×7×7 k-mesh): 3 s on 16 vCPUs (Intel Xeon).", "Our DFT code, DD-RSH-CAM's screened stand-in single point with band energies (2 atoms, 7×7×7 k-mesh, bands at 3 k-points): 5 s on 16 vCPUs (Intel Xeon).", "Our DFT code, r²SCAN single point (2 atoms, 6×6×6 k-mesh): 5 s on 4 vCPUs (Intel Xeon).", "Our DFT code, HSE06 single point with band energies (2 atoms, 7×7×7 k-mesh, bands at 3 k-points): 4 s on 16 vCPUs (Intel Xeon).", "Our DFT code, r²SCAN single point with band energies (2 atoms, 432 k-points, bands at 4 k-points): 5 s on 4 vCPUs (Intel Xeon).", "Our DFT code, r²SCAN DFPT Γ-point phonons, permittivity and Born charges with their ground state (2 atoms, 7×7×7 k-mesh, 12×12×12 k-mesh for the density and further k-points of its own for the field's response): 14 s on 4 vCPUs (Intel Xeon).", "pydefect, finite-size charge corrections, 35 runs: 2 to 5 s each on 4 vCPUs, summing to 81 s.", "Our DFT code, r²SCAN relaxation of a supercell's atoms, to compare its spins, 6 runs (55 atoms, 1 k-point): from 31 s (3 steps) to 2.9 min (spin-polarised, 5 steps) on 4 vCPUs (Intel Xeon), summing to 8.9 min.", "Our DFT code, DD-RSH-CAM single point of the perfect supercell for the step to the valence-band top (54 atoms, 1 k-point): 14 s on 16 vCPUs (Intel Xeon).", "Our DFT code, DD-RSH-CAM single point with band edges for the step to the valence-band top (2 atoms, 576 k-points): 33 s on 16 vCPUs (Intel Xeon).", "Our DFT code, DD-RSH-CAM single point of a supercell, to compare its spins, 3 runs (55 atoms, 1 k-point): from 48 s to 93 s (spin-polarised) on 4 vCPUs (Intel Xeon), summing to 3.6 min.", "Its runs, timed or not, include those on the perfect crystal, and the semilocal search for the defect's structures."]}}